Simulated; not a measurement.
{"series": "Si on Ba's site in different crystals", "what_changes": "the host, in order of its band gap", "about": "These values are gathered from the members' own records, and the series may have further members that aren't given here. A pair of members is compared in the methods that have both. The methods disagree on it if two put it in opposite orders, each by more than any stated margin, and it's otherwise too close to tell if one is within that margin. Signs are counted likewise. A percentage is null where the mean size is within the margin. Agreement between methods doesn't show that they're right.", "quantities": [{"quantity": "the donor level, at which it stops being positive, in eV below the conduction-band bottom", "methods_and_checks": ["Each member is one guest atom in a supercell at one k-point, corrected for the cell's size, and usually by a larger cell in r²SCAN, which in narrow gaps has four. With VASP its structures were searched for in PBEsol and relaxed in r²SCAN, with rVV10 where that is named. The hybrids HSE06 and DD-RSH-CAM, in our DFT code, start mainly from those and from each other's, and r²SCAN's levels are set against HSE06's band edges, so the three aren't independent. Spin–orbit coupling is left out. Where an element has several sites, members may be on different ones. A value that isn't settled is left out, and the members' own records have further doubts. On 104 measured levels r²SCAN was 14% of the gap off on average, which passed our mark. It missed on 3d metals on a site and in Ge. On 105 measured levels HSE06 was 13% of the gap off on average, which passed our mark. It missed on 3d metals on a site, on interstitials and in Ge. On 98 measured levels DD-RSH-CAM was 16% of the gap off on average, which passed our mark. It missed on 3d metals on a site, on interstitials, in Ge, on single acceptors, on interstitial hydrogen and on 3d metals. The tests of the method as it's run here weren't blind: the calculation, and our rules for which values count, were refined after results on those cases had been seen, though nothing was fitted to them. In earlier blind tests against measurement, all three passed our mark on hydrogen and missed it on single donors, and r²SCAN passed it on 3d metals and missed it on single acceptors. A level in the gap is never negative, so the tally of signs says nothing here."], "members": [{"member": "BaTiO3 (P4mm)", "note": "The host is probably unstable at 0 K.", "r²SCAN": 0.06, "HSE06": 0.03, "DD-RSH-CAM": 0.4}, {"member": "BaTiO3 (R3m)", "note": "It is (+2/0) in r²SCAN and HSE06. It is (+2/−1) in DD-RSH-CAM.", "r²SCAN": 0.82, "HSE06": 0.77, "DD-RSH-CAM": 1.24}], "agreement": {"margin": 0.05, "all methods": {"on_each_member's_sign": {"agree": 1, "disagree": 0, "too_close_to_tell": 1}, "on_each_pair's_order": {"agree": 1, "disagree": 0}}, "HSE06 against r²SCAN": {"on_each_member's_sign": {"agree": 1, "disagree": 0, "too_close_to_tell": 1}, "on_each_pair's_order": {"agree": 1, "disagree": 0}, "mean_difference": -0.04, "mean_absolute_difference_as_percent_of_the_mean_size": 9.1, "mean_absolute_difference_in_changes_between_members_as_percent_of_their_mean_size": 2.6}, "DD-RSH-CAM against r²SCAN": {"on_each_member's_sign": {"agree": 2, "disagree": 0}, "on_each_pair's_order": {"agree": 1, "disagree": 0}, "mean_difference": 0.38, "mean_absolute_difference_as_percent_of_the_mean_size": 86.4, "mean_absolute_difference_in_changes_between_members_as_percent_of_their_mean_size": 10.5}}}, {"quantity": "formation energy from the elements at 0 K, with the Fermi level in mid-gap, in eV", "methods_and_checks": ["The guest comes from its element at 0 K, and any atom that it replaces returns to its own, so no compound limits their chemical potentials. The Fermi level is in the middle of HSE06's gap, and each method has its own lowest charge there. The elements have r²SCAN's structures and magnetic orders in each method, but for weak moments and moves worth under 0.05 eV, and any change that r²SCAN found in a larger supercell is added in each. Unless it's noted otherwise, the r²SCAN and rev-vdW-DF2 values are VASP's, shifted by our DFT code's difference from it on single points in r²SCAN. The HSE06 value comes from the same code and supercells as its levels, with no dispersion forces. The rev-vdW-DF2 value comes from single points in VASP on r²SCAN's structures and spins, at each charge within 0.5 eV of the lowest in r²SCAN. HSE06's and rev-vdW-DF2's formation energies haven't been checked against measurements."], "members": [{"member": "BaTiO3 (P4mm)", "note": "The host is probably unstable at 0 K.", "r²SCAN": 2.1, "HSE06": 1.58, "rev-vdW-DF2": 2.42}, {"member": "BaTiO3 (R3m)", "r²SCAN": 2.69, "HSE06": 2.28, "rev-vdW-DF2": 3.02}], "agreement": {"margin": 0.1, "all methods": {"on_each_member's_sign": {"agree": 2, "disagree": 0}, "on_each_pair's_order": {"agree": 1, "disagree": 0}}, "HSE06 against r²SCAN": {"on_each_member's_sign": {"agree": 2, "disagree": 0}, "on_each_pair's_order": {"agree": 1, "disagree": 0}, "mean_difference": -0.465, "mean_absolute_difference_as_percent_of_the_mean_size": 19.4, "mean_absolute_difference_in_changes_between_members_as_percent_of_their_mean_size": 18.6}, "rev-vdW-DF2 against r²SCAN": {"on_each_member's_sign": {"agree": 2, "disagree": 0}, "on_each_pair's_order": {"agree": 1, "disagree": 0}, "mean_difference": 0.325, "mean_absolute_difference_as_percent_of_the_mean_size": 13.6, "mean_absolute_difference_in_changes_between_members_as_percent_of_their_mean_size": 1.7}}}]}